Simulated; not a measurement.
{"formula": "MgZrCu3", "space_group": "Cmcm", "property": "relaxed structure and formation energy", "method": {"name": "r²SCAN", "program": "dft", "known_error": "On alloys and other crystals with few anions or none in our tests, it missed measured formation enthalpies by 0.05 eV per atom and volumes by 1.5% on average. Its competing phases and elements may have used any of our builds. Put on one zero, their energies agreed within 0.13 meV per atom in nine of ten, but about one magnetic run in fifty ended in another state."}, "notes": ["A learned potential took the relaxation's first steps, and DFT finished it. No distortion of lower symmetry was looked for, except any that an order of spins or orbitals brings, so the crystal may be unstable against one.", "The hull is built from a list of measured and predicted phases of these elements, in the same method. Most of those were relaxed by a learned potential and then loosely by DFT, which in a few left the potential's cell as it was.", "In our tests the cohesive energies of 22 transition metals missed by 0.4 eV per atom on average, and a compound carries its elements' errors in proportion.", "The states at the Fermi level are averaged over about 0.1 eV.", "A label such as Cu1 counts that element's sites, in the structure's order.", "The formation energy is relative to hcp Mg, ω-Zr (lower in r²SCAN than its usual form) and fcc Cu.", "Our list of phases has no other structure of this formula, so none was compared."], "structure": {"cell": {"a": 2.88, "b": 25.021, "c": 4.266}, "sites": [["Mg", "4c", 0, 0.2133, 0.25], ["Zr", "4c", 0, 0.9262, 0.25], ["Cu", "4c", 0, 0.3256, 0.25], ["Cu", "4c", 0, 0.5247, 0.25], ["Cu", "4c", 0, 0.6233, 0.25]], "relaxed_in": "r²SCAN", "before_relaxation": {"source": "a calculated one from the Alexandria database", "space_group": "Cmcm", "cell": {"a": 2.888, "b": 25.241, "c": 4.326}, "sites": [["Mg", "4c", 0, 0.2137, 0.25], ["Zr", "4c", 0, 0.9259, 0.25], ["Cu", "4c", 0, 0.325, 0.25], ["Cu", "4c", 0, 0.5247, 0.25], ["Cu", "4c", 0, 0.6234, 0.25]]}}, "values": {"formation_energy_eV_per_atom": -0.089, "energy_above_hull_meV_per_atom": 83, "cohesive_energy_eV_per_atom": 3.91, "band_gap_eV": 0.0, "states_at_fermi_level_per_eV_per_atom": 0.54, "unenhanced_sommerfeld_coefficient_mJ_per_K2_per_mol_of_atoms": 1.28, "density_g_per_cm3": 6.61, "volume_Å3_per_atom": 15.37, "magnetic_order": "none", "dimensions_of_bonding": 3, "is_polar": false, "nearest_neighbours_Å": {"Cu–Cu": 2.47, "Mg–Cu": 2.67, "Zr–Cu": 2.85}, "neighbours": {"Mg": "7 Cu (2 at 2.67, 4 at 2.75 and 1 at 2.81 Å) and 6 Mg (2 at 2.88 and 4 at 3.16 Å)", "Zr": "12 Cu (4 at 2.85, 6 at 2.86 and 2 at 2.90 Å) and 2 Zr at 2.88 Å", "Cu1": "4 Cu (2 at 2.49 and 2 at 2.88 Å), 5 Mg (4 at 2.75 and 1 at 2.81 Å) and 2 Zr at 2.90 Å", "Cu2": "5 Cu (3 at 2.47 and 2 at 2.88 Å) and 6 Zr (4 at 2.85 and 2 at 2.86 Å)", "Cu3": "5 Cu (1 at 2.47, 2 at 2.49 and 2 at 2.88 Å), 2 Mg at 2.67 Å and 4 Zr at 2.86 Å"}, "lowest_mixture_of_other_formulas": [{"formula": "MgZrCu2", "space_group": "Fm-3m", "share_of_atoms": 0.58, "formation_energy_eV_per_atom": -0.182, "structure_is_by_analogy": true}, {"formula": "Zr14Cu51", "space_group": "P-6", "share_of_atoms": 0.255, "formation_energy_eV_per_atom": -0.176, "structure_is_from": "the Materials Project"}, {"formula": "MgCu2", "space_group": "Fd-3m", "share_of_atoms": 0.165, "formation_energy_eV_per_atom": -0.126, "structure_is_from": "the Materials Project"}], "energy_above_that_mixture_meV_per_atom": 83}, "notes_on_the_results": {"notes": ["No lower state came from starting with parallel or opposed spins."]}, "run_times": {"relaxation_and_ground_state": ["The learned potential PET-MAD, first guess at the structure, which DFT may not use (10 atoms): 13 s on 4 vCPUs (Intel Xeon).", "r²SCAN single point, 8 runs (10 atoms): from 14 s (336 k-points, light settings) to 51 s (336 k-points, spin-polarised, light settings) on 4 vCPUs (Intel Xeon), summing to 3.6 min.", "r²SCAN single point, 5 runs: from 13 s (10 atoms, 800 k-points) to 62 s (20 atoms, 192 k-points, spin-polarised, light settings) on 16 vCPUs, summing to 2.6 min.", "r²SCAN relaxation (10 atoms, 405 k-points, 7 steps): 19 s on 16 vCPUs (Intel Xeon).", "r²SCAN single point with band energies (10 atoms, 405 k-points, bands at 379 k-points): 44 s on 16 vCPUs (Intel Xeon).", "Together these used 73 vCPU-minutes."]}}